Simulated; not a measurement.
{"formula": "BaSrHfNbO6", "space_group": "F-43m", "property": "magnetic moments under pressure", "method": {"name": "r²SCAN, from cells of slightly less and more volume with the shape and atoms relaxed, at 0 K", "program": "dft", "known_error": "In our tests of r²SCAN on three strongly magnetic metals, the net moment's fall with pressure was within 12% of the measured one in two of them, but three times too small in YFe₂, and in 29 crystals whose d ln m/d ln V was 1 or more, another meta-GGA found no magnetic order in half, and typically differed by a factor of two in the rest."}, "notes": ["The values leave out spin–orbit coupling.", "The remaining notes are on the crystal's structure and ground state.", "Without a U, r²SCAN can turn an insulating oxide or halide with moments into a metal.", "r²SCAN can give a metal moments that are too large, or that the real one lacks, and can choose the wrong order."], "caution": "Some of these results are doubtful; see the notes after them.", "values": {"log_moment_slope_with_log_volume": null, "hydrostatic_bulk_modulus_GPa": 177}, "structure": {"cell": {"a": 8.217}, "sites": [["Ba", "4a", 0, 0, 0], ["Sr", "4b", 0.5, 0.5, 0.5], ["Hf", "4c", 0.25, 0.25, 0.25], ["Nb", "4d", 0.75, 0.75, 0.75], ["O", "24g", 0.5031, 0.25, 0.25]], "relaxed_in": "r²SCAN", "starting_structure": "a calculated one from the Materials Project"}, "ground_state": {"method": "r²SCAN", "program": "dft", "energy_above_hull_meV_per_atom": 54, "magnetic_order": "antiferromagnetic", "kind_of_order_is_decided_in_this_method": false}, "notes_on_the_results": {"notes": ["With 2% less and more volume (steps of 0.02 in ln V), and the shape and atoms relaxed, in the same magnetic order, the pressure changes by +3.69 and −3.37 GPa, which is a bulk modulus of 177 GPa.", "The moments are too weak for a slope, at 0.029 μB per atom. From the squeezed cell to the stretched one, the integral of the spin density's size is 0.012, 0.029 and 0.040 μB per atom.", "Its elastic constants give a hydrostatic bulk modulus of 167 GPa instead, so the modulus and any slopes are rough.", "The remaining notes are on the crystal's structure and ground state.", "The magnetic order is undecided, since the lowest states are too close to rank with confidence."]}, "run_times": {"this_property": ["r²SCAN relaxation in a fixed cell, 6 runs (20 atoms, 392 k-points, spin-polarised): from 1.9 min (2 steps) to 3.0 min (5 steps) on 16 vCPUs (Intel Xeon), summing to 15 min."]}}